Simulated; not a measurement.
{"formula": "Sc2Ir2O7", "space_group": "Fd-3m", "property": "Mössbauer parameters", "of": {"nucleus": "193Ir"}, "method": {"name": "r²SCAN", "program": "dft", "known_error": "These runs use the DFT code's usual PAW data, as the ground state did."}, "notes": ["The hyperfine field rests on the calculated magnetic order, leaves out its orbital and dipolar parts, which can be as large, and isn't given as a value. It has hardly been tested at this nucleus, and may be several times off.", "Spin–orbit coupling is left out, which can move the gradients at and beside Ir. In our tests it moved some heavy elements' by next to nothing, and Bi's in Bi₂Se₃ by over half.", "The gradients are those of the magnetic state, whose order, uneven filling of the orbitals or slight distortion can give a site a gradient or an asymmetry that the structure's symmetry forbids.", "The gradient at Ir depends on how its open d shell is filled, which spin–orbit coupling, left out here, can change. In our tests on four salts of Fe with nearly degenerate d orbitals, the splittings were mostly 1.6 to 3 times too large.", "The remaining notes are on the crystal's structure and ground state.", "Without a U, r²SCAN can turn an insulating oxide or halide with moments into a metal.", "The magnetic orders were compared without spin–orbit coupling, which is strong on Ir, and can change which is lowest.", "r²SCAN can give a metal moments that are too large, or that the real one lacks, and can choose the wrong order."], "caution": "The crystal's structure or ground state is in some doubt; see the notes after the results.", "values": {"sites": {"Ir": {"isomer_shift_mm_per_s": -0.73, "quadrupole_splitting_mm_per_s": -1.0, "Vzz_1e21_V_per_m2": -6.51, "asymmetry": 0, "Vzz_axis": "along ⟨111⟩", "contact_hyperfine_field_T": null}}}, "structure": {"origin_choice": 2, "cell": {"a": 9.855}, "sites": [["Sc", "16c", 0, 0, 0], ["Ir", "16d", 0.5, 0.5, 0.5], ["O", "8a", 0.125, 0.125, 0.125], ["O", "48f", 0.4046, 0.125, 0.125]], "relaxed_in": "r²SCAN", "starting_structure": "a calculated one from the Alexandria database"}, "ground_state": {"method": "r²SCAN", "program": "dft", "energy_above_hull_meV_per_atom": 87, "magnetic_order": "ferromagnetic"}, "notes_on_the_results": {"notes": ["The parameters are for atoms at rest. Velocities are for the γ ray of 73 keV. The splitting has the sign of eQVzz, for the ground level's tabulated quadrupole moment Q of +751 mb (Stone, IAEA, INDC(NDS)-0833, 2021).", "At Ir the calculation gives a contact hyperfine field of −27.2 T, counted as positive along the crystal's net spin moment.", "By Löwdin's projections in the DFT code, Ir's d orbitals hold 7.01 electrons, and dxy + dx²−y² − (dxz + dyz)/2 − dz² is −0.55, with z along the axis of Vzz. These counts move charge from anions to cations, so they compare only between sites with like neighbours, and to about 0.03 electron. A positive imbalance makes Vzz more positive, but uneven p orbitals, which aren't counted, often outweigh it.", "The isomer shift is against Ir metal, from the density at the nucleus by a straight line that is fitted to the measured shifts of 7 sites. So few sites make the known error itself unsure, and five of them are complex ions, which we calculated in salts of our own choice.", "The remaining notes are on the crystal's structure and ground state.", "The Ir ions lie on a symmetry axis and, by a rough count from the net moment, may have their d level partly filled, and no run started from a Jahn–Teller distortion that alternates from ion to ion. So r²SCAN could have missed a gap that needs such a distortion, or an order of the orbitals or charges."]}, "run_times": {"this_property": ["r²SCAN single point with electric field gradients (22 atoms, 9×9×9 k-mesh, spin-polarised): 90 s on 4 vCPUs (Intel Xeon).", "r²SCAN single point with electric field gradients on a coarser k-mesh as a check (22 atoms, 7×7×7 k-mesh, spin-polarised): 57 s on 4 vCPUs (Intel Xeon).", "r²SCAN single point (22 atoms, 8×8×8 k-mesh, spin-polarised): 24 s on 16 vCPUs (AMD EPYC).", "Together these used 16 vCPU-minutes."]}}